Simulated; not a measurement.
{"series": "recombinative desorption, as the crystal changes (reaction: CH₃* + H* → CH₄(g); face: (111); cover of the other sites: H; site: two neighbouring top atoms)", "what_changes": "the crystal", "about": "These values are gathered from the members' own records, and the series may have further members that aren't given here. A pair of members is compared in the methods that have both. The methods disagree on it if two put it in opposite orders, each by more than any stated margin, and it's otherwise too close to tell if one is within that margin. Signs are counted likewise. A percentage is null where the mean size is within the margin. Agreement between methods doesn't show that they're right.", "quantities": [{"quantity": "the barrier from the lowest earlier minimum on the surface to the saddle, in eV", "methods_and_checks": ["Plane-wave PAW DFT on slabs in VASP 6.6.1, with no zero-point terms. A learned potential proposed the structures, r²SCAN+rVV10 converged them, and any other method is a single point on those. This sort of step missed our check against measurements. Against 6 measured barriers to the desorption of H₂ from Si, Ge and diamond, and of HCl and HBr from Ge, with zero-point terms added and the lowest of our mechanisms for each, r²SCAN+rVV10 was off by 0.33 eV on average (15% of their mean size), and too high in 4. On the same structures the error was 0.34 eV (15%) in HSE06-D3(BJ), 0.43 eV (19%) in rev-vdW-DF2, 0.49 eV (21%) in RPBE. Of 8 differences over 0.3 eV between those cases, r²SCAN+rVV10 had the right sign in 8, and was off by 0.63 eV (39%) on average. Most of the references rest on desorption peaks with an assumed prefactor, and are uncertain by about 15%. The largest misses, on diamond, are each for one mechanism. These checks, and any counts of repeated searches, are from calculations in our DFT code, another code. On our DFT code's structures for 81 cases, VASP's barriers and energies differed from that code's by a mean 0.016 eV in r²SCAN+rVV10 (1.4% of their mean size), by 0.009 eV or less in HSE06-D3(BJ) and RPBE (under 1%), and by 0.031 eV in rev-vdW-DF2 (3%). In the 38 quickest of 64 cases that were repeated whole, r²SCAN+rVV10's values differed by a median 0.013 eV (1%). But three of those searches ended with another path or site, and had values up to fourfold, or 1.5 eV, apart. RPBE has no dispersion term, so can put a state that dispersion binds, as it does a large adsorbed molecule, far too high. The methods' agreement is therefore also counted without it."], "members": [{"member": "Si, at two neighbouring top atoms (Si–CH₃ and Si–H)", "note": "Its own record lists a doubt.", "r²SCAN+rVV10": 3.15, "HSE06-D3(BJ)": 3.15, "rev-vdW-DF2": 2.92, "RPBE": 2.99}, {"member": "diamond, at two neighbouring top atoms (C–CH₃ and C–H)", "note": "Its own record lists a doubt.", "r²SCAN+rVV10": 3.61, "HSE06-D3(BJ)": 3.89, "rev-vdW-DF2": 3.74, "RPBE": 3.3}], "agreement": {"margin": 0.03, "all methods but RPBE": {"on_each_member's_sign": {"agree": 2, "disagree": 0}, "on_each_pair's_order": {"agree": 1, "disagree": 0}}, "all methods": {"on_each_member's_sign": {"agree": 2, "disagree": 0}, "on_each_pair's_order": {"agree": 1, "disagree": 0}}, "HSE06-D3(BJ) against r²SCAN+rVV10": {"on_each_member's_sign": {"agree": 2, "disagree": 0}, "on_each_pair's_order": {"agree": 1, "disagree": 0}, "mean_difference": 0.14, "mean_absolute_difference_as_percent_of_the_mean_size": 4.1, "mean_absolute_difference_in_changes_between_members_as_percent_of_their_mean_size": 60.9}, "rev-vdW-DF2 against r²SCAN+rVV10": {"on_each_member's_sign": {"agree": 2, "disagree": 0}, "on_each_pair's_order": {"agree": 1, "disagree": 0}, "mean_difference": -0.05, "mean_absolute_difference_as_percent_of_the_mean_size": 5.3, "mean_absolute_difference_in_changes_between_members_as_percent_of_their_mean_size": 78.3}, "RPBE against r²SCAN+rVV10": {"on_each_member's_sign": {"agree": 2, "disagree": 0}, "on_each_pair's_order": {"agree": 1, "disagree": 0}, "mean_difference": -0.235, "mean_absolute_difference_as_percent_of_the_mean_size": 7.0, "mean_absolute_difference_in_changes_between_members_as_percent_of_their_mean_size": 32.6}}}, {"quantity": "the largest rise on the whole way from the reactants to the products, any desorption included, in eV", "methods_and_checks": ["Plane-wave PAW DFT on slabs in VASP 6.6.1, with no zero-point terms. A learned potential proposed the structures, r²SCAN+rVV10 converged them, and any other method is a single point on those. This sort of step missed our check against measurements. Against 6 measured barriers to the desorption of H₂ from Si, Ge and diamond, and of HCl and HBr from Ge, with zero-point terms added and the lowest of our mechanisms for each, r²SCAN+rVV10 was off by 0.33 eV on average (15% of their mean size), and too high in 4. On the same structures the error was 0.34 eV (15%) in HSE06-D3(BJ), 0.43 eV (19%) in rev-vdW-DF2, 0.49 eV (21%) in RPBE. Of 8 differences over 0.3 eV between those cases, r²SCAN+rVV10 had the right sign in 8, and was off by 0.63 eV (39%) on average. Most of the references rest on desorption peaks with an assumed prefactor, and are uncertain by about 15%. The largest misses, on diamond, are each for one mechanism. These checks, and any counts of repeated searches, are from calculations in our DFT code, another code. On our DFT code's structures for 81 cases, VASP's barriers and energies differed from that code's by a mean 0.016 eV in r²SCAN+rVV10 (1.4% of their mean size), by 0.009 eV or less in HSE06-D3(BJ) and RPBE (under 1%), and by 0.031 eV in rev-vdW-DF2 (3%). In the 38 quickest of 64 cases that were repeated whole, r²SCAN+rVV10's values differed by a median 0.013 eV (1%). But three of those searches ended with another path or site, and had values up to fourfold, or 1.5 eV, apart. RPBE has no dispersion term, so can put a state that dispersion binds, as it does a large adsorbed molecule, far too high. The methods' agreement is therefore also counted without it."], "members": [{"member": "Si, at two neighbouring top atoms (Si–CH₃ and Si–H)", "note": "Its own record lists a doubt.", "r²SCAN+rVV10": 3.15, "HSE06-D3(BJ)": 3.15, "rev-vdW-DF2": 2.92, "RPBE": 2.99}, {"member": "diamond, at two neighbouring top atoms (C–CH₃ and C–H)", "note": "Its own record lists a doubt.", "r²SCAN+rVV10": 3.61, "HSE06-D3(BJ)": 3.89, "rev-vdW-DF2": 3.74, "RPBE": 3.3}], "agreement": {"margin": 0.03, "all methods but RPBE": {"on_each_member's_sign": {"agree": 2, "disagree": 0}, "on_each_pair's_order": {"agree": 1, "disagree": 0}}, "all methods": {"on_each_member's_sign": {"agree": 2, "disagree": 0}, "on_each_pair's_order": {"agree": 1, "disagree": 0}}, "HSE06-D3(BJ) against r²SCAN+rVV10": {"on_each_member's_sign": {"agree": 2, "disagree": 0}, "on_each_pair's_order": {"agree": 1, "disagree": 0}, "mean_difference": 0.14, "mean_absolute_difference_as_percent_of_the_mean_size": 4.1, "mean_absolute_difference_in_changes_between_members_as_percent_of_their_mean_size": 60.9}, "rev-vdW-DF2 against r²SCAN+rVV10": {"on_each_member's_sign": {"agree": 2, "disagree": 0}, "on_each_pair's_order": {"agree": 1, "disagree": 0}, "mean_difference": -0.05, "mean_absolute_difference_as_percent_of_the_mean_size": 5.3, "mean_absolute_difference_in_changes_between_members_as_percent_of_their_mean_size": 78.3}, "RPBE against r²SCAN+rVV10": {"on_each_member's_sign": {"agree": 2, "disagree": 0}, "on_each_pair's_order": {"agree": 1, "disagree": 0}, "mean_difference": -0.235, "mean_absolute_difference_as_percent_of_the_mean_size": 7.0, "mean_absolute_difference_in_changes_between_members_as_percent_of_their_mean_size": 32.6}}}, {"quantity": "the reaction energy, in eV", "methods_and_checks": ["Plane-wave PAW DFT on slabs in VASP 6.6.1, with no zero-point terms. A learned potential proposed the structures, r²SCAN+rVV10 converged them, and any other method is a single point on those. This sort of step missed our check against measurements. Against 6 measured barriers to the desorption of H₂ from Si, Ge and diamond, and of HCl and HBr from Ge, with zero-point terms added and the lowest of our mechanisms for each, r²SCAN+rVV10 was off by 0.33 eV on average (15% of their mean size), and too high in 4. On the same structures the error was 0.34 eV (15%) in HSE06-D3(BJ), 0.43 eV (19%) in rev-vdW-DF2, 0.49 eV (21%) in RPBE. Of 8 differences over 0.3 eV between those cases, r²SCAN+rVV10 had the right sign in 8, and was off by 0.63 eV (39%) on average. Most of the references rest on desorption peaks with an assumed prefactor, and are uncertain by about 15%. The largest misses, on diamond, are each for one mechanism. These checks, and any counts of repeated searches, are from calculations in our DFT code, another code. On our DFT code's structures for 81 cases, VASP's barriers and energies differed from that code's by a mean 0.016 eV in r²SCAN+rVV10 (1.4% of their mean size), by 0.009 eV or less in HSE06-D3(BJ) and RPBE (under 1%), and by 0.031 eV in rev-vdW-DF2 (3%). In the 38 quickest of 64 cases that were repeated whole, r²SCAN+rVV10's values differed by a median 0.013 eV (1%). But three of those searches ended with another path or site, and had values up to fourfold, or 1.5 eV, apart. RPBE has no dispersion term, so can put a state that dispersion binds, as it does a large adsorbed molecule, far too high. The methods' agreement is therefore also counted without it."], "members": [{"member": "Si, at two neighbouring top atoms (Si–CH₃ and Si–H)", "note": "Its own record lists a doubt.", "r²SCAN+rVV10": 2.13, "HSE06-D3(BJ)": 2.13, "rev-vdW-DF2": 2.14, "RPBE": 1.71}, {"member": "diamond, at two neighbouring top atoms (C–CH₃ and C–H)", "note": "Its own record lists a doubt.", "r²SCAN+rVV10": 3.14, "HSE06-D3(BJ)": 3.37, "rev-vdW-DF2": 3.36, "RPBE": 2.44}], "agreement": {"margin": 0.03, "all methods but RPBE": {"on_each_member's_sign": {"agree": 2, "disagree": 0}, "on_each_pair's_order": {"agree": 1, "disagree": 0}}, "all methods": {"on_each_member's_sign": {"agree": 2, "disagree": 0}, "on_each_pair's_order": {"agree": 1, "disagree": 0}}, "HSE06-D3(BJ) against r²SCAN+rVV10": {"on_each_member's_sign": {"agree": 2, "disagree": 0}, "on_each_pair's_order": {"agree": 1, "disagree": 0}, "mean_difference": 0.115, "mean_absolute_difference_as_percent_of_the_mean_size": 4.4, "mean_absolute_difference_in_changes_between_members_as_percent_of_their_mean_size": 22.8}, "rev-vdW-DF2 against r²SCAN+rVV10": {"on_each_member's_sign": {"agree": 2, "disagree": 0}, "on_each_pair's_order": {"agree": 1, "disagree": 0}, "mean_difference": 0.115, "mean_absolute_difference_as_percent_of_the_mean_size": 4.4, "mean_absolute_difference_in_changes_between_members_as_percent_of_their_mean_size": 20.8}, "RPBE against r²SCAN+rVV10": {"on_each_member's_sign": {"agree": 2, "disagree": 0}, "on_each_pair's_order": {"agree": 1, "disagree": 0}, "mean_difference": -0.56, "mean_absolute_difference_as_percent_of_the_mean_size": 21.3, "mean_absolute_difference_in_changes_between_members_as_percent_of_their_mean_size": 27.7}}}]}